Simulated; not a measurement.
{"formula": "Li2Tl3InI6", "space_group": "C2/m", "property": "electric field gradients and quadrupole couplings", "method": {"name": "r²SCAN+rVV10", "program": "dft", "known_error": "In our tests on 74 crystals, 83 quadrupole couplings of various elements lay typically 10% from the measured ones, and within 25% four times in five, though small ones can be far off."}, "notes": ["The gradients are for atoms at rest. Vzz is the tensor's principal value of largest size. A coupling is the size of eQVzz/h, for the isotope's tabulated quadrupole moment Q (Stone, IAEA, INDC(NDS)-0833, 2021). A site's number counts its element's sites in the structure's order.", "Spin–orbit coupling is left out, which can move the gradients at and beside Tl, In and I. In our tests it moved some heavy elements' by next to nothing, and Bi's in Bi₂Se₃ by over half.", "We haven't compared a gradient at Tl1 and Tl2 with measurement, so the known error doesn't cover it.", "The remaining notes are on the crystal's structure and ground state.", "Without spin–orbit coupling, the gap in r²SCAN+rVV10 of a halide of Tl or Pb is typically about 10% too narrow.", "With spin–orbit coupling a gap in r²SCAN+rVV10 is usually too narrow, so it needn't be nearer the real one than the gap without."], "values": {"sites": {"Li": {"Vzz_1e21_V_per_m2": -0.051, "asymmetry": 0.27, "isotope": "7Li", "quadrupole_coupling_size_MHz": 0.049, "highest_NQR_line_MHz": 0.025}, "Tl1": {"Vzz_1e21_V_per_m2": 9.69, "asymmetry": 0.35}, "Tl2": {"Vzz_1e21_V_per_m2": -4.48, "asymmetry": 0.71}, "In": {"Vzz_1e21_V_per_m2": 2.64, "asymmetry": 0.49, "isotope": "115In", "quadrupole_coupling_size_MHz": 49.3, "highest_NQR_line_MHz": 8.05}, "I1": {"Vzz_1e21_V_per_m2": 4.89, "asymmetry": 0.5, "Vzz_axis": "towards a neighbouring In", "isotope": "127I", "quadrupole_coupling_size_MHz": 81.4, "highest_NQR_line_MHz": 23.4}, "I2": {"Vzz_1e21_V_per_m2": 3.97, "asymmetry": 0.47, "Vzz_axis": "at 48° to its shortest bond (to Li)", "isotope": "127I", "quadrupole_coupling_size_MHz": 66.0, "highest_NQR_line_MHz": 19.0}, "I3": {"Vzz_1e21_V_per_m2": 2.19, "asymmetry": 0.71, "Vzz_axis": "at 84° to its shortest bond (to Li)", "isotope": "127I", "quadrupole_coupling_size_MHz": 36.4, "highest_NQR_line_MHz": 10.1}}}, "structure": {"cell": {"a": 20.37, "b": 4.64, "c": 9.54, "beta": 104.32}, "sites": [["Li", "4i", 0.3246, 0, 0.1547], ["Tl", "2a", 0, 0, 0], ["Tl", "4i", 0.3414, 0, 0.6698], ["In", "2c", 0, 0, 0.5], ["I", "4i", 0.1736, 0, 0.6129], ["I", "4i", 0.177, 0, 0.0661], ["I", "4i", 0.4746, 0, 0.2387]], "relaxed_in": "r²SCAN+rVV10", "starting_structure": "a calculated one from the Alexandria database"}, "ground_state": {"method": "r²SCAN+rVV10", "program": "dft", "energy_above_hull_meV_per_atom": 44, "magnetic_order": "none"}, "notes_on_the_results": {"notes": ["By Löwdin's projections, I1's p orbital along the axis of Vzz holds 1.72 electrons, and the two across it 1.82 each on average; I2's p orbital along the axis of Vzz holds 1.79 electrons, and the two across it 1.84 each on average; I3's p orbital along the axis of Vzz holds 1.72 electrons, and the two across it 1.77 each on average. These counts move charge from anions to cations, so they compare only between sites with like neighbours, and to about 0.03 electron. In our tests an imbalance of under 0.2 electron followed the gradient poorly."]}, "run_times": {"this_property": ["r²SCAN+rVV10 single point with electric field gradients (12 atoms, 96 k-points): 17 s on 16 vCPUs (Intel Xeon).", "r²SCAN+rVV10 single point (12 atoms, 96 k-points): 23 s on 16 vCPUs (Intel Xeon).", "Together these used 11 vCPU-minutes."]}}